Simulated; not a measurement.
{"formula": "Ba3MgGa", "space_group": "Cmcm", "property": "plasma frequency and Fermi velocity", "method": {"name": "r²SCAN+rVV10", "program": "The DFT code and BoltzTraP2 26.3.1", "known_error": "In our tests on 28 metals, its plasma frequencies missed the measured ones by 13% in the median and were mostly too high, most of all in the magnets Fe and FeSn, at 1.7 and 2.6 times the measured."}, "notes": ["BoltzTraP2 interpolated the bands from 265 irreducible k-points. The sums over the Fermi surface are at 300 K, without spin–orbit coupling. The plasma frequency is Drude's, unscreened. All electrons are taken to have one mean free path λ, which isn't calculated. Correlations that make electrons heavier are left out."], "structure": {"cell": {"a": 5.946, "b": 23.476, "c": 5.95}, "sites": [["Ba", "4c", 0, 0.0773, 0.25], ["Ba", "4c", 0, 0.2495, 0.25], ["Ba", "4c", 0, 0.4213, 0.25], ["Mg", "4c", 0, 0.663, 0.25], ["Ga", "4c", 0, 0.8404, 0.25]], "relaxed_in": "r²SCAN+rVV10", "starting_structure": "a calculated one from the Alexandria database"}, "values": {"plasma_frequency_eV": 2.55, "rms_fermi_velocity_1e5_m_per_s": 4.18, "resistivity_times_mean_free_path_1e-16_ohm_m2": 33.2, "lowest_plasma_frequency_eV": 1.19, "highest_plasma_frequency_eV": 3.07, "resistivity_times_mean_free_path_along_best_axis_1e-16_ohm_m2": 22.6, "resistivity_times_mean_free_path_along_worst_axis_1e-16_ohm_m2": 158}, "ground_state": {"method": "r²SCAN+rVV10", "program": "dft", "energy_above_hull_meV_per_atom": 62, "magnetic_order": "none"}, "notes_on_the_results": {"notes": ["The plasma frequency is 3.07 eV along a, 2.94 along c and 1.19 along b, with a root mean square of 2.55. On their own k-mesh, these sums have 0.59 states per eV and atom at the Fermi level.", "The resistivity times λ is 22.6 × 10⁻¹⁶ Ω m² along a, 25.2 along c and 158 along b, with a harmonic mean of 33.2."]}, "run_times": {"this_property": ["r²SCAN+rVV10 single point with band energies, 5 runs (10 atoms, 160 k-points): from 11 s (bands at 50 k-points) to 24 s (bands at 320 k-points) on 16 vCPUs (AMD EPYC), summing to 84 s.", "BoltzTraP2, band interpolation and Boltzmann transport, 3 runs (10 atoms, 10 bands): from 3 s (50 irreducible k-points) to 4 s (265 irreducible k-points) on 4 vCPUs (AMD EPYC), summing to 10 s.", "Together these used 23 vCPU-minutes."]}}